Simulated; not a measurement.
{"formula": "AlSb", "space_group": "F-43m", "property": "a dopant's or impurity's charge states, levels and formation energy", "of": {"defect": "interstitial Ni"}, "series": ["Guests between the atoms in AlSb (F-43m)", "Ni between the atoms in different crystals"], "results": {"r²SCAN+rVV10": {"method": {"name": "r²SCAN+rVV10 supercell at one k-point, searched from several starting structures in PBEsol, corrected for its size, and set against HSE06's band edges, with the energies of the states that are stable or nearly so from a larger supercell of 128 atoms at four k-points", "program": "VASP 6.6.1 for the supercells and the alignment of the band edges, and our DFT code for the host's permittivities, gap in HSE06 and competing phases, with our own scripts for the search, the relaxations and the size correction", "known_error": "As it's run here, against 10 measured levels of interstitials (all in Si or Ge), this method was 0.08 eV off on average, or 7% of the gap (18% at worst), where guessing mid-gap is 27% off. Any that it didn't find in the gap (2) count as at its edge. That passed our mark. The tests of the method as it's run here weren't blind: the calculation, and our rules for which values count, were refined after results on those cases had been seen, though nothing was fitted to them. Formation energies were checked only for 8 interstitial 3d metals in Si, and were 0.43 eV (16%) from measured ones on average, and mostly too low.", "formation_energies": "They are VASP's, all raised by 0.04 eV, which is our DFT code's difference from it on single points at a charge of 0, each with its own elements. That is because VASP's PAW files here are lighter."}, "values": {"host_band_gap_in_HSE06_eV": 1.76, "stable_charges": [1, 0, -2], "transition_levels": [{"charges": "+1/0", "above_valence_band_eV": 0.29, "below_conduction_band_eV": 1.47}, {"charges": "0/-2", "above_valence_band_eV": 1.56, "below_conduction_band_eV": 0.19}], "formation_energy_with_fermi_level_at_valence_band_top_eV": {"+2": 2.24, "+1": 1.78, "0": 2.07, "-1": 3.82, "-2": 5.19}, "formation_energy_with_fermi_level_in_mid_gap_eV": 2.07, "growth_for_these_energies": {"favours_the_defect": "most", "chemical_potentials_from_elements_at_0_K_eV": {"Ni": -0.86}, "in_equilibrium_with": ["elemental Sb", "solid Ni₃Al₄ from the Materials Project"]}, "unpaired_electrons": {"+1": 1, "0": 0, "-2": 0}, "capture_of_a_carrier": {"check_of_the_relaxation_energy": {"method": "r²SCAN+rVV10 in VASP, on its own structures, corrected for each cell's size", "in_the_first_supercell_at_one_k_point_eV": 0.17, "in_128_atoms_with_four_k_points_eV": 0.16}, "charge_before": -2, "captures": "hole", "zero_phonon_line_eV": 1.37, "relaxation_energy_eV": 0.17, "mean_phonon_energy_meV": 33, "huang_rhys_factor": 5.2, "classical_barrier_to_nonradiative_capture_eV": 2.14, "emission_peak_if_radiative_eV": 1.21, "emission_width_at_300_K_eV": 0.23}}, "bader_charges": {"method": "Bader's partition of r²SCAN+rVV10's density in our DFT code, on VASP's structures and spins, in units of e. They are usually much smaller than formal charges.", "by_the_cell's_charge": {"+1": {"guest": -0.36, "nearest_neighbours": [{"element": "Al", "count": 3, "mean_charge": 1.82, "in_the_perfect_crystal": 1.84}, {"element": "Sb", "count": 3, "mean_charge": -1.6, "in_the_perfect_crystal": -1.84}]}, "0": {"guest": -0.54, "nearest_neighbours": [{"element": "Al", "count": 3, "mean_charge": 1.85, "in_the_perfect_crystal": 1.84}, {"element": "Sb", "count": 3, "mean_charge": -1.68, "in_the_perfect_crystal": -1.84}]}, "−2": {"guest": -1.59, "nearest_neighbours": [{"element": "Al", "count": 4, "mean_charge": 1.84, "in_the_perfect_crystal": 1.84}, {"element": "Sb", "count": 3, "mean_charge": -1.7, "in_the_perfect_crystal": -1.84}]}}}, "second_code": {"method": "Our DFT code repeated the stable states in r²SCAN+rVV10 as single points on VASP's structures and spins, with its own PAW files and its own energies of the elements. It then searched each for a lower electronic state, with the spin free and the atoms held. The structures, the band edges, any change in a larger supercell and any hydrogen-like estimate are taken from the first calculation, so those aren't checked.", "levels_above_valence_band": {"(+1/0)": {"VASP_eV": 0.29, "dft_eV": 0.31, "difference_as_percent_of_the_gap": 1.2}, "(0/−2)": {"VASP_eV": 1.56, "dft_eV": 1.57, "difference_as_percent_of_the_gap": 0.6}}, "formation_energy_from_the_elements_in_mid_gap": {"VASP_eV": 1.17, "dft_eV": 1.21, "difference_as_percent": 3.7}, "search_by_charge": {"+1": "It found no state more than 0.05 eV lower.", "0": "It found no state more than 0.05 eV lower.", "−2": "It found no state more than 0.05 eV lower."}}, "g0w0": {"method": "Our DFT code ran G₀W₀ from r²SCAN, without spin–orbit coupling, on the host's own cell, with a k-mesh of 4×4×4, and on the defect's closed shells, with the supercell's 54 sites and one k-point. A closed shell's quasiparticle gives the level with the atoms held, and our own code corrects that for the cell's size, taking its charge as a point. VASP's energy of the relaxation that follows is added where an electron leaves, and subtracted where one arrives. A level that takes several electrons at once is the mean of its steps. These levels weren't converged in the cell's size or checked against measurements, and a d or f level can depend strongly on the functional from which G₀W₀ starts.", "host's_gap_eV": 1.95, "levels": {"(+1/0)": {"r²SCAN+rVV10's_level_as_percent_of_HSE06's_gap": 16, "G₀W₀'s_level_above_its_valence_band_eV": 0.31, "as_percent_of_its_gap": 16, "steps": [{"from_charge": 0, "to_charge": 1, "G₀W₀'s_level_with_the_atoms_held_eV": 0.23, "r²SCAN+rVV10's_relaxation_energy_eV": 0.07, "change_in_a_larger_supercell_eV": 0.01}]}, "(0/−2)": {"r²SCAN+rVV10's_level_as_percent_of_HSE06's_gap": 89, "G₀W₀'s_level_above_its_valence_band_eV": 1.7, "as_percent_of_its_gap": 87, "steps": [{"from_charge": 0, "to_charge": -1, "G₀W₀'s_level_with_the_atoms_held_eV": 2.13, "r²SCAN+rVV10's_relaxation_energy_eV": 0.18, "change_in_a_larger_supercell_eV": -0.04}, {"from_charge": -2, "to_charge": -1, "G₀W₀'s_level_with_the_atoms_held_eV": 1.37, "r²SCAN+rVV10's_relaxation_energy_eV": 0.17, "change_in_a_larger_supercell_eV": -0.05}]}}}}, "HSE06": {"method": {"name": "HSE06 supercell at one k-point, with the atoms relaxed from where r²SCAN+rVV10 left them after a search in PBEsol, and also from where the other hybrid did, and corrected for its size, with r²SCAN+rVV10's changes of energy in a larger supercell of 128 atoms at four k-points", "program": "Our DFT code, after the semilocal runs in VASP 6.6.1, with our own scripts for the search, the relaxations and the size correction", "known_error": "As it's run here, against 9 measured levels of interstitials (all in Si or Ge), this method was 0.13 eV off on average, or 12% of the gap (28% at worst), where guessing mid-gap is 26% off. Any that it didn't find in the gap (2) count as at its edge. That missed our pass mark, since it lacked over a fifth of the levels. It gave no value for 1 more. The tests of the method as it's run here weren't blind: the calculation, and our rules for which values count, were refined after results on those cases had been seen, though nothing was fitted to them."}, "values": {"host_band_gap_eV": 1.76, "stable_charges": [1, 0, -2], "transition_levels": [{"charges": "+1/0", "above_valence_band_eV": 0.5, "below_conduction_band_eV": 1.26}, {"charges": "0/-2", "above_valence_band_eV": 1.62, "below_conduction_band_eV": 0.13}]}}, "DD-RSH-CAM": {"method": {"name": "DD-RSH-CAM supercell at one k-point, with the atoms relaxed from where r²SCAN+rVV10 left them after a search in PBEsol, and also from where the other hybrid did, and corrected for its size, with r²SCAN+rVV10's changes of energy in a larger supercell of 128 atoms at four k-points", "program": "Our DFT code, after the semilocal runs in VASP 6.6.1, with our own scripts for the search, the relaxations and the size correction", "known_error": "As it's run here, against 9 measured levels of interstitials (all in Si or Ge), this method was 0.23 eV off on average, or 20% of the gap (54% at worst), and mostly too high, where guessing mid-gap is 26% off. Any that it didn't find in the gap (2) count as at its edge. That missed our pass mark, since it lacked over a fifth of the levels. It gave no value for 1 more. The tests of the method as it's run here weren't blind: the calculation, and our rules for which values count, were refined after results on those cases had been seen, though nothing was fitted to them."}, "values": {"host_band_gap_eV": 1.79, "stable_charges": [1, 0, -1], "transition_levels": [{"charges": "+1/0", "above_valence_band_eV": 1.44, "below_conduction_band_eV": 0.35}, {"charges": "0/-1", "above_valence_band_eV": 1.64, "below_conduction_band_eV": 0.15}]}}}, "formation_energy_from_the_elements_in_mid_gap": {"about": "The guest comes from its element at 0 K, and any atom that it replaces returns to its own, so no compound limits their chemical potentials. The Fermi level is in the middle of HSE06's gap, and each method has its own lowest charge there. The elements have r²SCAN's structures and magnetic orders in each method, but for weak moments and moves worth under 0.05 eV, and any change that r²SCAN found in a larger supercell is added in each. Unless it's noted otherwise, the r²SCAN and rev-vdW-DF2 values are VASP's, shifted by our DFT code's difference from it on single points in r²SCAN. The HSE06 value comes from the same code and supercells as its levels, with no dispersion forces. The rev-vdW-DF2 value comes from single points in VASP on r²SCAN's structures and spins, at each charge within 0.5 eV of the lowest in r²SCAN. HSE06's and rev-vdW-DF2's formation energies haven't been checked against measurements. HSE06's value rests on elemental Ni, and a hybrid is poorly suited to a magnetic metal.", "r²SCAN+rVV10": {"program": "VASP, shifted towards our DFT code", "charge": 0, "energy_eV": 1.21}, "HSE06": {"program": "our DFT code", "charge": 0, "energy_eV": 0.9, "by_charge_with_fermi_level_at_valence_band_top_eV": {"+1": 0.4, "0": 0.9, "−2": 4.14}}, "rev-vdW-DF2": {"program": "VASP, shifted towards our DFT code", "charge": 0, "energy_eV": 1.08}, "agreement": {"on_the_sign": "they agree", "spread_eV": 0.31, "spread_as_percent_of_the_mean_size": 29}}, "explaining_quantities": {"about": "These are for the first supercell, and the charges that came out stable, except those whose energy is only an estimate. Each functional relaxes from the last one's structure, and stops once it's predicted to gain under 8 meV more (16 in r²SCAN, after its first step), so distances may be a few hundredths of an Å off its own minimum, or still the last one's. One k-point can split bonds that should be equal, by as much as 6% for a soft centre in a narrow gap, and so a splitting of that size doesn't show a real distortion. A guest's move off its site may be false too. Orbitals are Kohn–Sham ones at the supercell's one k-point, which misses the band edges, and count from that functional's own valence-band top with no correction for the cell's charge, so they aren't transition levels. The nearest atoms needn't all be bonded.", "host_band_edges_on_r²SCAN+rVV10's_structure_with_the_mean_potentials_aligned": {"r²SCAN+rVV10": {"valence_band_top_eV": 0.0, "conduction_band_bottom_eV": 1.42}, "HSE06": {"valence_band_top_eV": -0.26, "conduction_band_bottom_eV": 1.49}}, "host_static_permittivity_in_r²SCAN_principal_values": [11.5, 11.5, 11.5], "r²SCAN+rVV10": {"moments_and_shares": "within VASP's atomic spheres", "by_charge": {"+1": {"nearest_atoms_Å": {"Al": [2.54, 2.55, 2.57], "Sb": [2.58, 2.59, 2.62]}, "largest_move_of_a_host_atom_Å": 0.09, "the_cell's_moment_μB": 1, "moment_on_the_guest_μB": 0.43, "highest_filled_orbital": {"eV": -0.1, "percent_on_the_guest": 5}, "lowest_empty_orbital": {"eV": 0.16, "percent_on_the_guest": 54}}, "0": {"no_atom_moved_in_this_functional": true, "nearest_atoms_Å": {"Al": [2.51, 2.52, 2.53], "Sb": [2.59, 2.6, 2.6]}, "largest_move_of_a_host_atom_Å": 0.08, "the_cell's_moment_μB": 0, "highest_filled_orbital": {"eV": 0.09, "percent_on_the_guest": 50}, "lowest_empty_orbital": {"eV": 1.57, "percent_on_the_guest": 20}}, "-2": {"nearest_atoms_Å": {"Al": [2.29, 2.42, 2.43, 2.43], "Sb": [2.62, 2.63, 2.71]}, "largest_move_of_a_host_atom_Å": 1.47, "the_cell's_moment_μB": 0, "highest_filled_orbital": {"eV": 0.68, "percent_on_the_guest": 45}, "lowest_empty_orbital": {"eV": 1.81, "percent_on_the_guest": 6}}}}, "HSE06": {"moments_and_shares": "Hirshfeld's and Voronoi's, in our DFT code", "by_charge": {"+1": {"nearest_atoms_Å": {"Sb": [2.59, 2.6, 2.65], "Al": [2.62, 2.63, 2.63]}, "largest_move_of_a_host_atom_Å": 0.1, "the_cell's_moment_μB": 1, "moment_on_the_guest_μB": 0.85, "highest_filled_orbital": {"eV": -0.18, "percent_on_the_guest": 1}, "lowest_empty_orbital": {"eV": 1.48, "percent_on_the_guest": 54}}, "0": {"no_atom_moved_in_this_functional": true, "nearest_atoms_Å": {"Al": [2.51, 2.52, 2.53], "Sb": [2.59, 2.6, 2.6]}, "largest_move_of_a_host_atom_Å": 0.08, "the_cell's_moment_μB": 0, "highest_filled_orbital": {"eV": -0.02, "percent_on_the_guest": 16}, "lowest_empty_orbital": {"eV": 1.95, "percent_on_the_guest": 9}}, "-2": {"nearest_atoms_Å": {"Al": [2.29, 2.42, 2.43, 2.43], "Sb": [2.62, 2.64, 2.71]}, "largest_move_of_a_host_atom_Å": 1.46, "the_cell's_moment_μB": 0, "highest_filled_orbital": {"eV": 0.7, "percent_on_the_guest": 20}, "lowest_empty_orbital": {"eV": 2.14, "percent_on_the_guest": 2}}}}, "DD-RSH-CAM": {"moments_and_shares": "Hirshfeld's and Voronoi's, in our DFT code", "by_charge": {"+1": {"nearest_atoms_Å": {"Al": [2.62, 2.63, 2.64], "Sb": [2.65, 2.65, 2.66]}, "largest_move_of_a_host_atom_Å": 0.11, "the_cell's_moment_μB": 1, "moment_on_the_guest_μB": 1.05, "highest_filled_orbital": {"eV": -0.17, "percent_on_the_guest": 1}, "lowest_empty_orbital": {"eV": 1.86, "percent_on_the_guest": 15}}, "0": {"nearest_atoms_Å": {"Al": [2.56, 2.58, 2.58], "Sb": [2.7, 2.71, 2.73]}, "largest_move_of_a_host_atom_Å": 0.09, "the_cell's_moment_μB": 2, "moment_on_the_guest_μB": 1.23, "highest_filled_orbital": {"eV": 1.34, "percent_on_the_guest": 20}, "lowest_empty_orbital": {"eV": 1.99, "percent_on_the_guest": 11}}, "-1": {"nearest_atoms_Å": {"Al": [2.49, 2.54, 2.56, 2.6], "Sb": [2.66, 2.67, 2.7]}, "largest_move_of_a_host_atom_Å": 1.42, "the_cell's_moment_μB": 1, "moment_on_the_guest_μB": 1.01, "highest_filled_orbital": {"eV": 0.63, "percent_on_the_guest": 15}, "lowest_empty_orbital": {"eV": 2.1, "percent_on_the_guest": 5}}}}}, "structure": {"host": {"relaxed_in": "r²SCAN+rVV10", "relaxed_by": "our DFT code", "cell": {"a": 6.158}, "sites": [["Al", "4a", 0, 0, 0], ["Sb", "4c", 0.25, 0.25, 0.25]], "starting_structure": "a measured one from the Crystallography Open Database"}, "defect_in_r²SCAN+rVV10": {"supercell_vectors_Å": [[9.237, 0.0, -9.237], [0.0, 9.237, -9.237], [9.237, 9.237, 0.0]], "the_16_nearest_atoms_from_the_guest_by_charge_Å": {"+1": [["Al", -0.68, -2.35, 0.7], ["Al", -0.65, 0.74, -2.35], ["Al", 2.36, 0.74, 0.67], ["Sb", -2.33, -0.79, -0.78], ["Sb", 0.79, -0.78, 2.34], ["Sb", 0.81, 2.36, -0.79], ["Sb", -2.26, 2.31, 2.28], ["Al", -3.83, 0.8, 0.75], ["Al", -0.74, 0.8, 3.85], ["Al", -0.74, 3.88, 0.76], ["Sb", 0.85, -3.89, -0.83], ["Sb", 0.84, -0.82, -3.9], ["Sb", 3.91, -0.82, -0.82], ["Al", 2.39, -2.35, -2.37], ["Sb", -2.24, 2.27, -3.87], ["Sb", -2.25, -3.87, 2.26]], "0": [["Al", -0.73, -2.29, 0.73], ["Al", 2.3, 0.72, 0.72], ["Al", -0.73, 0.72, -2.31], ["Sb", 0.76, 2.35, -0.78], ["Sb", 0.78, -0.76, 2.36], ["Sb", -2.36, -0.76, -0.78], ["Sb", -2.3, 2.29, 2.29], ["Al", -0.78, 3.86, 0.77], ["Sb", 0.79, -3.86, -0.79], ["Al", -0.78, 0.78, 3.86], ["Al", -3.87, 0.78, 0.77], ["Al", 2.32, -2.32, -2.33], ["Sb", 3.87, -0.79, -0.79], ["Sb", 0.79, -0.79, -3.88], ["Sb", 3.83, 2.28, 2.27], ["Sb", -2.28, -3.84, 2.27]], "-2": [["Al", 1.33, -1.3, -1.34], ["Al", 2.16, 0.8, 0.74], ["Al", -0.84, -2.12, 0.85], ["Al", -0.76, 0.83, -2.16], ["Sb", -2.5, -0.53, -0.58], ["Sb", 0.59, -0.53, 2.51], ["Sb", 0.62, 2.56, -0.62], ["Sb", 0.63, -3.76, -0.62], ["Sb", 0.71, -0.61, -3.83], ["Sb", 3.84, -0.65, -0.74], ["Al", -0.91, 0.99, 4.03], ["Al", -4.03, 0.99, 0.92], ["Al", -0.89, 4.07, 0.91], ["Sb", -2.44, 2.52, 2.45], ["Al", -3.95, -2.11, -2.17], ["Sb", 3.66, 2.43, 2.36]]}}}, "notes": {"on all the methods": ["Charges from +4 to −2 were calculated, in a supercell of 54 atoms whose images lie 13.1 Å apart. There, at one mean-value k-point, away from Γ, VASP relaxed 104 defect structures with PBEsol, and then, with r²SCAN+rVV10, the best at each charge that the defect held. A relaxation stops, often at its first step in the second functional, once it is predicted to gain under 4 meV more in the first or 8 meV in the second (16 after its first step), and that gain is counted. One that runs out of steps may have up to 50 meV left. The size correction (after Kumagai and Oba) uses a static permittivity of 11.5. Of the structures in PBEsol, 60 began from random places, at charges of +2, +1, 0, −1 and −2. Where PBEsol left other forms near the best there, the lowest few were relaxed in r²SCAN+rVV10 too. Last, six in PBEsol began from the best structure of a nearby charge. That stage found no clearly lower state that is counted.", "Only its likeliest places and some random ones were calculated, so a lower one may have been missed.", "A guest that takes a host atom's site, and leaves that atom between the others, can count as this defect too, but the search often misses such forms. The values aren't compared with those of the two as separate defects, which may cost less.", "Only the nearest neighbours are listed, so longer bonds may be left out.", "Every value leaves out spin–orbit coupling, which in r²SCAN+rVV10 narrows the host's gap by 0.21 eV (14%).", "The host was relaxed with its symmetry kept. On a coarser k-mesh that both codes took, VASP's gap with the supercell's PAW files differs from our DFT code's in HSE06 by +0.052 eV (+3.0%), and in DD-RSH-CAM by +0.204 eV (+11.4%). The conduction-band bottom is set by our DFT code's gap, so depths below it from VASP's cells would change by as much against VASP's own.", "DD-RSH-CAM's share of exact exchange comes from the electronic permittivity in r²SCAN, and wasn't made self-consistent. Fitted to the screening in the random-phase approximation on r²SCAN's bands, its inverse range is 1.14 Å⁻¹.", "The search can still miss a lower structure. In 91 settled defects of a random sample, twelve further random starting structures at each charge that they held lowered the least energy at some Fermi level by over 0.1 eV in 11, in r²SCAN's first supercell. The median of those falls was 0.4 eV (17% of the gap), and the largest 1.9 eV. Counting unstable charges too, 27 of 424 states fell by over 0.1 eV. This record's values include no such further random structures.", "To scale any error here, 0.1 eV is 5.7% of this crystal's gap in HSE06. The tests and other runs of ours that the methods' notes cite mostly used earlier builds of the programs."], "on r²SCAN+rVV10": ["Aligned by the mean electrostatic potential, HSE06's valence-band top lies 0.26 eV below r²SCAN+rVV10's, and its conduction-band bottom 0.07 eV above r²SCAN+rVV10's, whose gap is 1.42 eV with the supercell's settings. Unless it is said below, a deep level stays put while those edges move, so its depth changes by that edge's shift.", "With r²SCAN+rVV10, VASP also relaxed the states that are stable or nearly so in a larger supercell, of 128 atoms whose images lie 17.4 Å apart, and corrected them likewise. That changed their energies by +0.04 eV at +1, +0.05 eV at 0, +0.01 eV at −1 and −0.05 eV at −2. In that cell they and the perfect crystal were last relaxed with four k-points in place of one, which by itself changed their energies by up to 0.07 eV. The results include those changes, while the structures and the relaxation that follows a capture are the first cell's. Any other charge takes the change of the nearest one that was repeated. Counting from the valence-band top, the first cell alone gave (+1/0) at 0.28 eV; (0/−2) at 1.61 eV.", "The level (0/−2) takes more than one electron at once (negative U), and there the charge −1 lies 0.19 eV higher.", "At a charge of +1, with one unpaired electron and 58% of the atoms' spin on one Ni, it has 3 Al at 2.55 Å and 3 Sb at 2.58 to 2.62 Å. At a charge of 0, it has 3 Al at 2.52 Å and 3 Sb at 2.60 Å. At a charge of −2, it has 4 Al at 2.29 to 2.43 Å and 3 Sb at 2.62 to 2.71 Å, and one Al atom has moved 1.5 Å towards it.", "From its element at 0 K, whatever else that would form, it costs 0.86 eV less.", "At a charge of −2 the defect can capture a hole from the valence-band top, which frees 1.37 eV. The atoms then move, by 3.1 amu^½ Å in mass-weighted distance, and give 0.17 eV to phonons, so the emission peaks at 1.21 eV. By the forces that set off that motion, the phonons' mean energy is 33 meV, and so the Huang–Rhys factor is 5.2. That makes the band 0.18 eV wide at half its height in the cold, and 0.23 eV at 300 K. The two states' parabolas cross 2.1 eV up, which is the classical barrier to capture without light. Any error in HSE06's gap passes into these energies. This capture is at the level (−1/−2), 1.37 eV above the valence-band top and 0.38 eV below the conduction-band bottom. That isn't among the levels above, since the state at a charge of −1 misses being stable by 0.19 eV where it comes nearest. In that state, with one unpaired electron and 44% of the atoms' spin on one Ni, it has 4 Al at 2.37 to 2.53 Å and 3 Sb at 2.63 to 2.66 Å, and one Al atom has moved 1.4 Å towards it. Stiff modes rule the phonons' mean energy, so the Huang–Rhys factor is a lower bound. This isn't the light of a transition within Ni's own d or f shells, which wasn't calculated. In our tests of an earlier version of this method in GaN, emission peaks were 0.15 to 0.9 eV too low, or 4 to 26% of its gap.", "Where Ni has a partly filled d or f shell, its levels are less sure, since r²SCAN misplaces such a shell. That near the conduction-band bottom, and at so high a charge, (0/−2) may not lie in the gap at all, given the error of the correction for the cell's size.", "These numbers aren't settled, and are only for information. With the Fermi level at the valence-band top, the formation energy came out at 3.60 eV at a charge of +4.", "At a charge of +3 and +2, where it isn't stable, the last carriers may be the band's own, which only so small a cell holds near the defect.", "The chemical potentials rest on energies at 0 K in r²SCAN+rVV10, by our DFT code, of the elements, the host and any competing phases, each relaxed within its symmetry and searched for lower magnetic states in small cells. Those phases were picked from lists of known and predicted crystals by earlier calculations and learned potentials' estimates, so one may have been missed. Unmeasured cells that seem to be only the host with a little of the guest weren't counted."], "on HSE06": ["Our DFT code then relaxed the perfect cell and eight of the defect's structures in HSE06, on the same lattice but without dispersion forces. The perfect cell's atoms hardly moved. The valence-band top is the perfect cell's highest level, moved by HSE06's step from its k-point to the true top, and the gap of 1.8 eV is HSE06's by our DFT code.", "At each structure's end our DFT code searched for a lower electronic state, with the net spin free. The atoms were held in that search, so it can miss a state that is lower only once they have moved. At a charge of +4 it found a state 0.21 eV lower, with a net moment of 2.0 μB, which isn't counted, since a carrier is in a band or a wide orbital there, which gains too much by exchange with itself in so small a cell.", "At a charge of 0 the defect was also relaxed from the structure and spin that it has in DD-RSH-CAM, which gave no clearly lower state that it holds tightly.", "With r²SCAN+rVV10, VASP also relaxed the states that are stable or nearly so in a larger supercell, of 128 atoms whose images lie 17.4 Å apart, and corrected them likewise. That changed their energies by +0.04 eV at +1, +0.05 eV at 0, +0.01 eV at −1 and −0.05 eV at −2. In that cell they and the perfect crystal were last relaxed with four k-points in place of one, which by itself changed their energies by up to 0.07 eV. HSE06 wasn't run in that cell, and its energies at those charges are given the same changes. Any other charge takes the change of the nearest one that was repeated.", "It takes more than one electron at once (negative U), and there the charge −1 lies 0.26 eV higher.", "Counting from the valence-band top, the study from r²SCAN+rVV10's energies, in the same gap, has (+1/0) at 0.29 eV; (0/−2) at 1.56 eV.", "At a charge of +1, with one unpaired electron and 83% of the atoms' spin on one Ni, it has 3 Sb at 2.59 to 2.65 Å and 3 Al at 2.63 Å. At a charge of 0, it has 3 Al at 2.52 Å and 3 Sb at 2.60 Å. At a charge of −2, it has 4 Al at 2.29 to 2.43 Å and 3 Sb at 2.62 to 2.71 Å, and one Al atom has moved 1.5 Å towards it.", "In HSE06 some of the charge is in a band at a charge of +3 and +2, so those are left out.", "The defect's own relaxation in HSE06 gained 0.03 eV at +4, 0.09 eV at +1, 0.00 eV at 0, 0.01 eV at −1 and 0.01 eV at −2.", "Of that relaxation, 0.02 eV is the correction for the cell's size, mostly for the ions' polarisation beyond it. The motion and its forces are only those within the cell. By the forces that set off that motion, the phonons' mean energy is 33 meV, and so the Huang–Rhys factor is 6.0. That makes the band 0.19 eV wide at half its height in the cold, and 0.26 eV at 300 K. The two states' parabolas cross 1.4 eV up, which is the classical barrier to capture without light. Any error in HSE06's gap passes into these energies. Stiff modes rule the phonons' mean energy, so the Huang–Rhys factor is a lower bound. This isn't the light of a transition within Ni's own d or f shells, which wasn't calculated. This hybrid's light, as it's calculated here, wasn't checked against measurement.", "Where Ni has a partly filled d or f shell, its levels are less sure, since its starting structures and spins come from semilocal functionals, and a hybrid too can misplace such a shell. That near the conduction-band bottom, and at so high a charge, (0/−2) may not lie in the gap at all, given the error of the correction for the cell's size."], "on DD-RSH-CAM": ["Our DFT code then relaxed the perfect cell and nine of the defect's structures in DD-RSH-CAM, on the same lattice but without dispersion forces. The perfect cell's atoms hardly moved. The valence-band top is the perfect cell's highest level, moved by DD-RSH-CAM's step from its k-point to the true top, and the gap of 1.8 eV is DD-RSH-CAM's by our DFT code. DD-RSH-CAM's share of exact exchange falls from 100% at short range to 10% at long range, which is the inverse of the crystal's electronic permittivity, and is half way between at 0.4 Å.", "At each structure's end our DFT code searched for a lower electronic state, with the net spin free. The atoms were held in that search, so it can miss a state that is lower only once they have moved. At a charge of 0 the state that counts is that search's, with two unpaired electrons, and lies 0.69 eV below the state with no net spin from which the search began, which is part of its gain on relaxing. At a charge of −2 the state that counts is that search's, with opposed moments and no net spin, and lies 0.19 eV below the state with no net spin from which the search began, which is part of its gain on relaxing.", "At a charge of 0 the defect was also relaxed from the structure and spin that it has in HSE06, which gave no clearly lower state that it holds tightly. At a charge of −2 the defect was also relaxed from the structure and spin that it has in HSE06, which gave no clearly lower state that it holds tightly.", "With r²SCAN+rVV10, VASP also relaxed the states that are stable or nearly so in a larger supercell, of 128 atoms whose images lie 17.4 Å apart, and corrected them likewise. That changed their energies by +0.04 eV at +1, +0.05 eV at 0, +0.01 eV at −1 and −0.05 eV at −2. In that cell they and the perfect crystal were last relaxed with four k-points in place of one, which by itself changed their energies by up to 0.07 eV. DD-RSH-CAM wasn't run in that cell, and its energies at those charges are given the same changes. Any other charge takes the change of the nearest one that was repeated.", "Counting from the valence-band top, the study from r²SCAN+rVV10's energies, in HSE06's gap of 1.8 eV, has (+1/0) at 0.29 eV; (0/−2) at 1.56 eV. That puts (+1/0) 1.47 eV and (0/−2) 0.19 eV below HSE06's conduction-band bottom.", "At a charge of +1, with one unpaired electron and 95% of the atoms' spin on one Ni, it has 3 Al at 2.62 to 2.64 Å and 3 Sb at 2.65 Å. At a charge of 0, with two unpaired electrons and 61% of the atoms' spin on one Ni, it has 3 Al at 2.57 Å and 3 Sb at 2.70 to 2.73 Å. At a charge of −1, with one unpaired electron and 91% of the atoms' spin on one Ni, it has 4 Al at 2.49 to 2.60 Å and 3 Sb at 2.66 to 2.70 Å, and one Al atom has moved 1.4 Å towards it.", "In DD-RSH-CAM some of the charge is in a band at a charge of +4, +3 and +2, so those are left out.", "The defect's own relaxation in DD-RSH-CAM gained 0.20 eV at +1, 0.69 eV at 0, 0.15 eV at −1 and 0.20 eV at −2.", "Of that relaxation, 0.03 eV is the correction for the cell's size, mostly for the ions' polarisation beyond it. The motion and its forces are only those within the cell. By the forces that set off that motion, the phonons' mean energy is 32 meV, and so the Huang–Rhys factor is 3.6. That makes the band 0.14 eV wide at half its height in the cold, and 0.19 eV at 300 K. The two states' parabolas cross 3.9 eV up, which is the classical barrier to capture without light. Any error in DD-RSH-CAM's gap passes into these energies. Stiff modes rule the phonons' mean energy, so the Huang–Rhys factor is a lower bound. This isn't the light of a transition within Ni's own d or f shells, which wasn't calculated. This hybrid's light, as it's calculated here, wasn't checked against measurement. This capture's relaxation rests on one k-point in the first supercell, and has no usable check on more. ", "Where Ni has a partly filled d or f shell, its levels are less sure, since its starting structures and spins come from semilocal functionals, and a hybrid too can misplace such a shell.", "The charge 0 is stable by only 0.10 eV, which is within this method's error, so it may not be stable at all."]}, "run_times": ["HSE06 single point, with a search for lower states, in our DFT code, 2 runs (54 to 55 atoms): 9 to 18 s each on one H200.", "HSE06 relaxation, with a search for lower states, in our DFT code, 9 runs (54 to 55 atoms): 9 to 49 s each on one H200.", "HSE06 band edges of the host in our DFT code (2 atoms): 6 s on 16 vCPUs (AMD EPYC).", "DD-RSH-CAM single point, with a search for lower states, in our DFT code, 2 runs (54 to 55 atoms): 15 to 50 s each on one H200.", "DD-RSH-CAM relaxation, with a search for lower states, in our DFT code, 9 runs (54 to 55 atoms): 11 to 151 s each on one H200.", "DD-RSH-CAM band edges of the host in our DFT code (2 atoms): 7 s on 16 vCPUs (AMD EPYC).", "HSE06 single point of a reference in our DFT code (1 atoms): 94 s on 8 vCPUs (AMD EPYC).", "r²SCAN+rVV10 single point, with a search for lower states, in our DFT code, 4 runs (54 to 55 atoms): 59 to 177 s each on 8 vCPUs (AMD EPYC, Intel Xeon).", "r²SCAN+rVV10 single point of a reference in our DFT code (1 atoms): 5 s on 8 vCPUs (AMD EPYC).", "G₀W₀ of the host in our DFT code (2 atoms): 16 s on 16 vCPUs (Intel Xeon).", "G₀W₀ of a doped supercell in our DFT code, 2 runs (55 atoms): 85 to 86 s each on 16 vCPUs (Intel Xeon)."]}